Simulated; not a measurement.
{"formula": "Dy2W3O12", "space_group": "C2/c", "property": "lattice thermal conductivity", "of": {"temperature_K": 600}, "method": {"name": "the phonons' Boltzmann equation with three-phonon, four-phonon and isotope scattering, and wave-like tunnelling between branches, on forces from r²SCAN", "program": "Our DFT code, phono3py 4.13 and FourPhonon 1.3, with our own scripts for the force constants", "known_error": "In our test of r²SCAN near 300 K on 7 crystals with such strongly damped phonons, it was typically a factor of 1.4 from the measured value, and mostly too low."}, "notes": ["The crystal is taken as perfectly ordered, and any mixing of its elements on one kind of site, as in a solid solution, would usually lower the conductivity, and greatly if their masses differ widely.", "The conductivity is a mean over directions, for the perfect lattice as it is at 0 K, whether or not that survives to this temperature.", "The force constants were fitted to the forces in 70 randomly displaced supercells, with Born charges found by perturbation theory in our DFT code with r²SCAN.", "The strongest bonds set the cubic forces' share, which says little of a loosely held atom.", "The carriers' medians are weighted by the heat that each mode carries, and that of the free path needn't be the product of the other two. These medians follow whichever modes still carry the heat, so more scattering can raise them.", "Branches are counted from the lowest at each wavevector.", "The phonons' mesh has 90 wavevectors, and a listed mode's share of the heat is that of all its equivalent wavevectors together. The modes nearest Γ also stand for the longer waves that the mesh misses, so their shares, and those of the lowest frequencies, depend on the mesh.", "Tunnelling between branches is in the conductivity, and is left out of the shares of the heat and of the medians.", "The 4f levels of Dy, which scatter phonons and hold heat in a real crystal, are left out.", "An element's sites are numbered in the order in which the structure lists them.", "Wavevectors q are in the reciprocal axes of the conventional cell.", "Our tests of these vibrations against measurement had no crystal with a partly filled 4f shell in the core.", "The values leave out spin–orbit coupling.", "The remaining notes are on the crystal's structure and ground state.", "Dy is calculated as trivalent, with its 4f electrons held in the core, so their moment and levels are left out. Its PAW file is pslibrary's, regenerated with an added f projector that was set by agreement with VASP.", "The gap in r²SCAN is usually too narrow, but the 4f levels that are left out, above all Pr's and Tb's, can really lie inside a wide gap, and make the real one narrower still.", "The ground state's values with spin–orbit coupling are our DFT code's without it, plus the changes that VASP finds in r²SCAN, since our DFT code can't add it with our PAW files that hold 4f electrons in the core."], "caution": "Some of these results are doubtful; see the notes after them.", "values": {"conductivity_W_per_m_K": 1.3, "conductivity_by_axis_W_per_m_K": {"a": 1.3, "b": 1.3, "c": 1.3}, "principal_conductivities_W_per_m_K": [1.2, 1.3, 1.4], "isotopically_pure_conductivity_W_per_m_K": 1.3, "conductivity_in_100_nm_grains_W_per_m_K": 1.2, "frequency_below_which_heat_is_carried_in_100_nm_grains_cm-1": {"50%": 50, "90%": 475}, "percent_of_heat_by_the_lowest_three_branches_in_100_nm_grains": 50, "lattice_thermal_diffusivity_mm2_per_s": 0.46, "isochoric_heat_capacity_MJ_per_m3_K": 2.8, "heat_carriers": {"median_free_path_nm": 5.7, "median_speed_km_per_s": 1.9, "median_lifetime_ps": 2.8, "percent_of_heat_capacity_that_carries_half_the_heat": 0.94}, "frequency_below_which_heat_is_carried_cm-1": {"50%": 48, "90%": 433}, "percent_of_heat_by_frequency_cm-1": {"0 to 100": 73, "100 to 200": 9, "200 to 300": 5, "300 to 400": 3, "400 to 500": 2, "500 to 600": 0, "600 to 700": 2, "700 to 800": 3, "over 800": 3}, "percent_of_heat_by_branch": {"1": 16, "2": 22, "3": 15, "4": 9, "5": 4, "6": 1, "7 to 102": 32}, "modes_that_carry_the_most_heat": [{"branch": 3, "at": "q = (1/5, 0, −1/3)", "equivalent_wavevectors": 2, "frequency_cm-1": 48, "speed_km_per_s": 3.6, "lifetime_ps": 6.0, "percent_of_heat": 4.4}, {"branch": 4, "at": "q = (0, 0, 1/3)", "equivalent_wavevectors": 2, "frequency_cm-1": 43, "speed_km_per_s": 3.8, "lifetime_ps": 5.0, "percent_of_heat": 4.3}, {"branch": 2, "at": "q = (0, 1/3, 0)", "equivalent_wavevectors": 2, "frequency_cm-1": 25, "speed_km_per_s": 2.4, "lifetime_ps": 11, "percent_of_heat": 3.4}, {"branch": 1, "at": "q = (0, 0, 1/3)", "equivalent_wavevectors": 2, "frequency_cm-1": 22, "speed_km_per_s": 1.9, "lifetime_ps": 15, "percent_of_heat": 3.1}, {"branch": 2, "at": "q = (1/5, 1/3, −1/3)", "equivalent_wavevectors": 4, "frequency_cm-1": 39, "speed_km_per_s": 2.4, "lifetime_ps": 6.0, "percent_of_heat": 3.0}, {"branch": 3, "at": "q = (1/5, 0, 0)", "equivalent_wavevectors": 2, "frequency_cm-1": 39, "speed_km_per_s": 3.5, "lifetime_ps": 4.9, "percent_of_heat": 2.8}, {"branch": 2, "at": "q = (0, 0, 1/3)", "equivalent_wavevectors": 2, "frequency_cm-1": 24, "speed_km_per_s": 2.2, "lifetime_ps": 9.5, "percent_of_heat": 2.8}, {"branch": 2, "at": "q = (1/5, 1/3, 0)", "equivalent_wavevectors": 4, "frequency_cm-1": 34, "speed_km_per_s": 2.2, "lifetime_ps": 6.2, "percent_of_heat": 2.7}], "heat_capacity_weighted_anharmonic_linewidth_percent_of_frequency": 5.5, "cubic_forces_at_classical_thermal_displacements_percent_of_harmonic": 19, "four_phonon_percent_of_heat_carrying_phonons_scattering": 12, "tunnelling_percent_of_conductivity": 45}, "structure": {"cell": {"a": 7.581, "b": 11.285, "c": 11.287, "beta": 109.21}, "sites": [["Dy", "8f", 0.1658, 0.1232, 0.0922], ["W", "4e", 0, 0.8684, 0.25], ["W", "8f", 0.1467, 0.3913, 0.5534], ["O", "8f", 0.0527, 0.2817, 0.441], ["O", "8f", 0.0613, 0.4625, 0.9217], ["O", "8f", 0.1339, 0.048, 0.458], ["O", "8f", 0.1296, 0.2086, 0.8931], ["O", "8f", 0.1692, 0.0404, 0.7203], ["O", "8f", 0.2239, 0.3172, 0.7017]], "relaxed_in": "r²SCAN", "starting_structure": "a calculated one from the Materials Project"}, "ground_state": {"method": "r²SCAN", "program": "our DFT code", "energy_above_hull_meV_per_atom": 0, "magnetic_order_without_4f_moments": "none"}, "notes_on_the_results": {"notes": ["The direction of the lowest principal value lies 31° from the normal to b and c.", "The conductivity would be 8% higher without four-phonon scattering, and unchanged in the relaxation-time approximation.", "Our own correction for the longest sound waves, which phono3py's mesh samples poorly, gives 10% of the conductivity.", "The grains' walls are taken to scatter every phonon. The conductivity in grains includes 0.59 W/(m K) of tunnelling, which was calculated again with the walls' scattering added to the modes' widths.", "Tunnelling isn't calculated again for the mean values without four-phonon scattering and with one isotope of each element, but is held at 0.59 W/(m K).", "By the fitted force constants, the lowest optical mode at Γ is 41 cm⁻¹, moving the atoms mostly along a, with 51% of its kinetic energy on W (43% on W2), 32% on Dy and 17% on O; and the lowest mode of the waves that double the cell, at q = (0, 0, 1/2), is 30 cm⁻¹, moving the atoms mostly along a, with 52% of its kinetic energy on W (37% on W2 and 16% on W1), 30% on Dy and 17% on O. Under 40 cm⁻¹ the fit can be off by tens of cm⁻¹, and can hide a weak instability. A mode can be low because its atoms are heavy, so these shares needn't show which atom is held most loosely.", "At 600 K its phonons are strongly damped. Heat then also shifts their frequencies, which is left out, and can change the value by a third or more.", "A separate calculation of its harmonic spectrum, by frozen waves, found no imaginary mode at its own wavevectors."]}, "run_times": {"this_property": ["Drawing of randomly displaced supercells: 4 s on 4 vCPUs (Intel Xeon).", "Our DFT code, r²SCAN single point, 74 runs: from 6 s (102 atoms, 2 k-points) to 2.3 min (170 atoms, 6 k-points) on 16 vCPUs, summing to 34 min.", "Our DFT code, r²SCAN DFPT permittivity and Born charges with their ground state (34 atoms, 24 k-points): 4.2 min on 16 vCPUs (Intel Xeon).", "phono3py and FourPhonon, phonon Boltzmann transport with three-phonon scattering and randomly sampled four-phonon processes, after a fit of force constants to given forces (34 atoms, 90 three-phonon q-points): 11 min on 16 vCPUs (AMD EPYC).", "Together these used 13 vCPU-hours."]}}